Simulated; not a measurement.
{"formula": "Ca2HfO4", "space_group": "Pbam", "property": "Bader charges", "method": {"name": "r²SCAN, with Bader's analysis of the density", "program": "our DFT code", "known_error": "In our tests on over 100 crystals, our DFT code's and VASP's mean charges of an element differed by 0.01 e in the median, and by about 0.3 e at most, in perchlorates, where our DFT code's match a calculation with all the electrons."}, "notes": ["A Bader charge is not an oxidation state: in a salt it's usually smaller, and in an alloy it also counts how the atoms share the space.", "Our own script averages the atoms' charges, and gives any maximum of the density on a bond between two like atoms of a non-metal or metalloid to those atoms.", "The values leave out spin–orbit coupling.", "The remaining notes are on the crystal's structure and ground state.", "The gap in r²SCAN is typically 20 to 30% too narrow, by our tests."], "caution": "The crystal's structure or ground state is in some doubt; see the notes after the results.", "structure": {"cell": {"a": 5.709, "b": 9.847, "c": 3.263}, "sites": [["Ca", "4g", 0.0669, 0.3195, 0], ["Hf", "2b", 0, 0, 0.5], ["O", "4g", 0.2278, 0.0445, 0], ["O", "4h", 0.138, 0.8066, 0.5]], "relaxed_in": "r²SCAN", "starting_structure": "a calculated one from the Materials Project"}, "values": {"mean_charges_e": {"Ca": 1.56, "Hf": 2.67, "O": -1.45}, "mean_basin_volumes_Å3": {"Ca": 11.7, "Hf": 10.1, "O": 14.6}}, "ground_state": {"method": "r²SCAN", "program": "our DFT code", "energy_above_hull_meV_per_atom": 3, "magnetic_order": "none"}, "notes_on_the_results": {"notes": ["The remaining notes are on the crystal's structure and ground state.", "Learned potentials relaxed some other structures of this formula and put them higher, and DFT didn't calculate them, so one may still be lower."]}, "run_times": {"this_property": ["Our DFT code, r²SCAN single point with Bader charges (14 atoms, 210 k-points): 34 s on 4 vCPUs (Intel Xeon)."]}}